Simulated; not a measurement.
{"formula": "K6OCl3", "space_group": "R-3c", "property": "electric field gradients and quadrupole couplings", "method": {"name": "r²SCAN+rVV10", "program": "dft", "known_error": "In our tests on 74 crystals, none a known magnet or with a U, 83 quadrupole couplings lay typically 10% from the measured ones, but small ones can be far off, and in four salts with nearly degenerate d orbitals Fe's Mössbauer splittings were mostly 1.6 to 3 times too large."}, "notes": ["The gradients are for atoms at rest. Vzz is the tensor's principal value of largest size. A coupling is the size of eQVzz/h, for the isotope's tabulated quadrupole moment Q (Stone, IAEA, INDC(NDS)-0833, 2021).", "The gradients are those of the magnetic state, whose order, uneven filling of the orbitals or slight distortion can give a site a gradient or an asymmetry that the structure's symmetry forbids. Where it makes a site's atoms differ, the largest is given. An NQR line leaves out the hyperfine field of that order, which would split it.", "The remaining notes are on the crystal's structure and ground state.", "r²SCAN+rVV10 can choose the wrong magnetic order, or give one to a crystal that really has none."], "structure": {"cell": {"a": 12.031, "c": 14.658}, "sites": [["K", "36f", 0.027, 0.1841, 0.399], ["O", "6b", 0, 0, 0], ["Cl", "18e", 0.3742, 0, 0.25]], "relaxed_in": "r²SCAN+rVV10", "starting_structure": "a calculated one from the Alexandria database"}, "values": {"sites": {"K": {"Vzz_1e21_V_per_m2": -3.67, "asymmetry": 0.13, "isotope": "39K", "quadrupole_coupling_size_MHz": 5.34, "highest_NQR_line_MHz": 2.68}, "O": {"Vzz_1e21_V_per_m2": 0.38, "asymmetry": 0.0, "isotope": "17O", "quadrupole_coupling_size_MHz": 0.232, "highest_NQR_line_MHz": 0.07}, "Cl": {"Vzz_1e21_V_per_m2": -0.63, "asymmetry": 0.16, "Vzz_axis": "at 48° to its shortest bond (to K)", "isotope": "35Cl", "quadrupole_coupling_size_MHz": 1.24, "highest_NQR_line_MHz": 0.625}}}, "ground_state": {"method": "r²SCAN+rVV10", "program": "dft", "energy_above_hull_meV_per_atom": 30, "magnetic_order": "antiferromagnetic"}, "notes_on_the_results": {"notes": ["By Löwdin's projections, Cl's p orbital along the axis of Vzz holds 1.93 electrons, and the two across it 1.93 each on average. These counts move charge from anions to cations, so they compare only between sites with like neighbours, and to about 0.03 electron. In our tests an imbalance of under 0.2 electron followed the gradient poorly.", "The remaining notes are on the crystal's structure and ground state.", "Each spin is spread over several atoms or lies between them. The spin density's absolute value adds up to 0.90 μB per formula unit, and the moments within atomic spheres, without their signs, to 0.06. The state that counts as parallel spins has a net moment of 0.99 μB per formula unit."]}, "run_times": {"this_property": ["r²SCAN+rVV10 single point with electric field gradients (20 atoms, 175 k-points, spin-polarised): 4.7 min on 4 vCPUs (Intel Xeon).", "r²SCAN+rVV10 single point (20 atoms, 175 k-points, spin-polarised): 6.7 min on 4 vCPUs (Intel Xeon).", "Together these used 46 vCPU-minutes."]}}